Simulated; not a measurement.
{"formula": "Ti3ZnAl", "space_group": "Cmcm", "property": "plasma frequency and Fermi velocity", "method": {"name": "r²SCAN", "program": "The DFT code and BoltzTraP2 26.3.1", "known_error": "In our tests on 28 metals, its plasma frequencies missed the measured ones by 13% in the median and were mostly too high, most of all in the magnets Fe and FeSn, at 1.7 and 2.6 times the measured."}, "notes": ["BoltzTraP2 interpolated the bands from 2023 irreducible k-points. The sums over the Fermi surface are at 300 K, without spin–orbit coupling. The plasma frequency is Drude's, unscreened. All electrons are taken to have one mean free path λ, which isn't calculated. Correlations that make electrons heavier are left out.", "These are the figures of the magnetic order that is given, and can change much with that order.", "The remaining notes are on the crystal's structure and ground state.", "r²SCAN can give a metal moments that are too large, or that the real one lacks, and can choose the wrong order."], "structure": {"cell": {"a": 3.889, "b": 21.329, "c": 3.891}, "sites": [["Ti", "4c", 0, 0.0516, 0.25], ["Ti", "4c", 0, 0.2503, 0.25], ["Ti", "4c", 0, 0.4476, 0.25], ["Zn", "4c", 0, 0.8477, 0.25], ["Al", "4c", 0, 0.652, 0.25]], "relaxed_in": "r²SCAN", "starting_structure": "a calculated one from the Alexandria database"}, "values": {"plasma_frequency_eV": 3.59, "rms_fermi_velocity_1e5_m_per_s": 4.21, "resistivity_times_mean_free_path_1e-16_ohm_m2": 18.2, "lowest_plasma_frequency_eV": 1.59, "highest_plasma_frequency_eV": 4.28, "resistivity_times_mean_free_path_along_best_axis_1e-16_ohm_m2": 13.0, "resistivity_times_mean_free_path_along_worst_axis_1e-16_ohm_m2": 70.0}, "ground_state": {"method": "r²SCAN", "program": "dft", "energy_above_hull_meV_per_atom": 23, "magnetic_order": "antiferromagnetic"}, "notes_on_the_results": {"notes": ["The plasma frequency is 4.28 eV along a, 4.23 along c and 1.59 along b, with a root mean square of 3.59. On their own k-mesh, these sums have 0.45 states per eV and atom at the Fermi level.", "The resistivity times λ is 13.0 × 10⁻¹⁶ Ω m² along a, 13.5 along c and 70.0 along b, with a harmonic mean of 18.2."]}, "run_times": {"this_property": ["r²SCAN single point with band energies, 13 runs (20 atoms, 308 k-points, spin-polarised): from 47 s (bands at 63 k-points) to 1.7 min (bands at 320 k-points) on 16 vCPUs (AMD EPYC), summing to 18 min.", "BoltzTraP2, band interpolation and Boltzmann transport, 5 runs (20 atoms): from 5 s (28 bands, 63 irreducible k-points) to 29 s (30 bands, 2,023 irreducible k-points) on 4 vCPUs, summing to 58 s.", "Together these used 4.9 vCPU-hours."]}}